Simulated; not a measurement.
{"formula": "ZnScAlS4", "space_group": "Imma", "property": "refractive index and optical absorption", "method": {"name": "r²SCAN by independent particles, moved to HSE06's gap, without excitons, local fields, phonons or spin–orbit coupling", "program": "dft", "known_error": "In our tests on 54 crystals with direct gaps over 1.2 eV, it missed the refractive index measured below the gap by 3% on average, while Abbe numbers were about a quarter too high, and absorption near the edge was often only half the measured."}, "notes": ["The onsets share the error of HSE06's gap. In our tests on 150 semiconductors to which it gave 1 to 4 eV, HSE06 missed the measured gap by 0.3 eV on average, and was up to about 1 eV too narrow in ionic ones.", "The remaining notes are on the crystal's structure and ground state.", "The gap in r²SCAN is typically 20 to 30% too narrow, by our tests."], "values": {"refractive_index_at_long_wavelengths": 2.47, "electronic_permittivity": 6.1, "refractive_index_at_589_nm": 2.62, "refractive_index_at_589_nm_by_polarisation": {"along a": 2.65, "along b": 2.63, "along c": 2.59}, "birefringence_at_long_wavelengths": 0.039, "birefringence_at_589_nm": 0.06, "abbe_number": null, "onset_of_direct_absorption_at_1_per_μm_eV": 2.71, "onset_above_band_gap_eV": 0.58, "onset_of_direct_absorption_at_10_per_μm_eV": 3.53, "direct_absorption_at_589_nm_per_μm": 0, "efficiency_of_an_ideal_solar_cell_0.5_μm_thick_by_direct_absorption_percent": 9.3}, "structure": {"cell": {"a": 7.251, "b": 7.246, "c": 10.311}, "sites": [["Zn", "4e", 0, 0.25, 0.6263], ["Sc", "4c", 0.25, 0.25, 0.25], ["Al", "4a", 0, 0, 0], ["S", "8h", 0, 0.0051, 0.2365], ["S", "8i", 0.2276, 0.25, 0.0012]], "relaxed_in": "r²SCAN", "starting_structure": "a calculated one from the Alexandria database"}, "ground_state": {"method": "r²SCAN", "program": "dft", "energy_above_hull_meV_per_atom": 38, "magnetic_order": "none"}, "notes_on_the_results": {"notes": ["Every transition is moved up by 0.68 eV, which makes the least direct gap 2.12 eV, as in HSE06. That is also its band gap.", "The transition across r²SCAN's least direct gap, at Γ, is forbidden or nearly so: its Kane energy 2|p|²/m is under 0.01 eV. The first transition at that point whose mean Kane energy is 1 eV or more lies 1.17 eV higher.", "Direct absorption that is under 1 per μm, but can still matter in a thick piece, begins at the least direct gap of 2.12 eV.", "Some polarisation reaches 1 per μm at 2.38 eV, and at 3.08 eV all of them do, a spread of 0.70 eV. By axis, it is first reached at 2.94 eV along a, 2.38 eV along b and 3.08 eV along c.", "Up to 9 eV, the mean ε₂, smoothed, has peaks of 5.7 at 4.3 eV and 9.6 at 6.2 eV.", "The mean index rises by 0.1281 from 656 to 486 nm, for an Abbe number of 12.7, which doesn't count, since the crystal absorbs at or near those wavelengths.", "Sunlight (AM1.5G) offers 12.0 mA/cm² above the band gap of 2.12 eV, of which a film 500 nm thick on a mirror, with no reflection at its front, absorbs 5.6. With only the radiative loss of a perfect absorber with that gap, a film's efficiency would be 9.3%."]}, "run_times": {"this_property": ["HSE06 single point (14 atoms, 4×4×4 k-mesh): 23 s on 16 vCPUs (AMD EPYC).", "r²SCAN single point with independent-particle optics, 2 runs (14 atoms, 72 k-points): 14 s (1 k-point for the optics, 30 empty bands) and 4.4 min (63 empty bands) on 4 vCPUs (AMD EPYC).", "Together these used 25 vCPU-minutes."]}}